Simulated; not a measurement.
{"formula": "Ba2IrPtAl4", "space_group": "Amm2", "property": "orbital make-up of the electronic states", "method": {"name": "r²SCAN, with Löwdin's projections of the states", "program": "our DFT code", "known_error": "In our tests on 61 crystals, our DFT code and VASP agreed within 0.05 eV on a centre and 1 point on a share nine times in ten, but another choice of orbitals often changes a share by 10 to 60% of itself, and typically moves a centre by 0.1 eV, or by 0.3 for an early metal's d and 0.7 for a metal's p."}, "notes": ["Our DFT code projects the states on free atoms' orbitals, made orthogonal by Löwdin's method, and our own script averages over energy, so counts and shares are approximate.", "A shell's centre is the mean energy of the middle 80% of its filled states, over all its element's atoms, and its marks are the means around their 10% and 90% points. Its count includes its share of the bonds, so a formally empty shell has one too.", "Energies are from the Fermi level, and states are counted down to −12 eV, or −17 for Ba 5p and Al 3p. A shell may have gaps between its marks, so its centre is a mean and needn't be a level. Weight in a distant band can pull a mark far out, and the centre too.", "Densities of states are of both spins, and are converged to about 5%, except beside narrow peaks and in dips. Those at the Fermi level are averaged over about 0.1 eV, so beside a steep edge they take in its tail.", "The rest of the states lies in shells that aren't named, such as most elements' outer s, or in no orbital, as between the atoms. Most metals' empty p shells aren't projected on, so their neighbours' counts and shares take in part of that weight.", "The empty d shell of Ba is projected on for the shares, and not for the counts.", "The d shell of Ba is wide enough to take in part of the neighbours' states, so its weight at the Fermi level can be too high.", "These states are calculated without spin–orbit coupling, which would split Ba 5p, Ir 5d and Pt 5d."], "structure": {"cell": {"a": 7.35, "b": 4.277, "c": 12.36}, "sites": [["Ba", "2a", 0, 0, 0], ["Ba", "2b", 0.5, 0, 0.0841], ["Ir", "2a", 0, 0, 0.2597], ["Pt", "2b", 0.5, 0, 0.8204], ["Al", "4c", 0.1831, 0, 0.7352], ["Al", "4c", 0.3109, 0, 0.3484]], "relaxed_in": "r²SCAN", "starting_structure": "a calculated one from the Open Quantum Materials Database"}, "values": {"filled_shells": {"Ba 5p": {"electrons_per_atom": 6.0, "centre_eV": -13.89, "lower_mark_eV": -14.3, "upper_mark_eV": -13.4}, "Ir 5d": {"electrons_per_atom": 8.3, "centre_eV": -2.76, "lower_mark_eV": -4.5, "upper_mark_eV": -1.3}, "Pt 5d": {"electrons_per_atom": 9.1, "centre_eV": -3.9, "lower_mark_eV": -5.5, "upper_mark_eV": -2.5}, "Al 3p": {"electrons_per_atom": 2.4, "centre_eV": -2.96, "lower_mark_eV": -7.2, "upper_mark_eV": -0.4}}, "states_at_the_fermi_level_per_eV_per_atom": 0.57, "mean_states_per_eV_per_atom_in_ranges_from_the_fermi_level": {"−1.5 to 0 eV": 0.53, "−0.3 to 0 eV": 0.45, "0 to 0.3 eV": 0.59, "0 to 1.5 eV": 0.42}, "shares_at_the_fermi_level_percent": {"Al 3p": 44, "Ba 5d": 28, "Ir 5d": 10, "Pt 5d": 5, "the rest": 13}, "states_at_the_fermi_level_per_eV_per_atom_of_its_element": {"Ba 5d": 0.63, "Ir 5d": 0.46, "Pt 5d": 0.21, "Al 3p": 0.51}}, "ground_state": {"method": "r²SCAN", "program": "our DFT code", "energy_above_hull_meV_per_atom": 0, "magnetic_order": "none"}, "notes_on_the_results": {"notes": ["Within 1.5 eV of the Fermi level the density of states, per eV and atom and averaged over about 0.1 eV, is highest (0.77) at −1.00 eV. It stays above half of that from −1.28 to +0.93 eV. Within 1.5 eV of the Fermi level it is lowest (0.26) at +1.35 eV."]}, "run_times": {"this_property": ["Our DFT code, r²SCAN single point with density of states, 2 runs (8 atoms, 405 k-points, 2,304-point k-mesh for the density of states): 44 s each on 16 vCPUs (AMD EPYC).", "Of these, the runs added for the analysis of the shells (methods run: r²SCAN) used 12 vCPU-minutes.", "Of these, the runs added for the analysis of the Fermi level (methods run: r²SCAN) used 12 vCPU-minutes.", "A calculation may also rest on runs that weren't added for it."]}}